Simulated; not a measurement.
{"formula": "Bi4MnS7", "space_group": "C2/m", "property": "infrared spectrum", "method": {"name": "r²SCAN, from the harmonic vibrations at Γ and the Born charges, with those charges from Berry phases, and with the electronic permittivity in PBEsol+U (U = 3.9 eV on Mn)", "program": "dft", "known_error": "In our tests of r²SCAN on 200 measured infrared and Raman lines of 41 crystals, half of the frequencies were within 1.6% and nine in ten within 7%, soft ones worst, but no intensity was compared with a measurement; none of those tests was on a magnet."}, "notes": ["By symmetry, the optical modes are 10Ag + 5Bg, seen in Raman spectra alone; and 6Au + 12Bu, seen in infrared spectra alone.", "Only a few kinds of bond are examined in naming a mode's motion, so it may also stretch others.", "The magnetic order has less symmetry than the atoms, and the modes are averaged over its domains, so any splitting that it causes is left out.", "The lines are at their harmonic, transverse frequencies. Stability away from Γ wasn't calculated. Intensities are areas, averaged over directions and for a mole of the formula as it's written. A relative one has the largest as 100, and is null where symmetry forbids the line. Brackets give the direction of the field that is absorbed. Only the main shares of the kinetic energy are given.", "The remaining notes are on the crystal's structure and ground state.", "A non-collinear magnetic order, of which none was calculated, may be lower.", "The ground state's two gaps alone don't show whether spin–orbit coupling has inverted the bands.", "Without spin–orbit coupling, the gap in r²SCAN of a compound of Pb, Bi or Po can be far wider than the real one, as it is in PbTe and Bi₂Te₃.", "With spin–orbit coupling a gap in r²SCAN is usually too narrow, unless the bands are inverted, so it needn't be nearer the real one than the gap without.", "r²SCAN can choose the wrong magnetic order, or give one to a crystal that really has none."], "caution": "Some of these results are doubtful; see the notes after them.", "structure": {"cell": {"a": 12.923, "b": 3.978, "c": 11.99, "beta": 104.75}, "sites": [["Bi", "4i", 0.1204, 0, 0.4257], ["Bi", "4i", 0.3198, 0, 0.1595], ["Mn", "2a", 0, 0, 0], ["S", "2d", 0, 0.5, 0.5], ["S", "4i", 0.0317, 0, 0.8051], ["S", "4i", 0.2566, 0, 0.6403], ["S", "4i", 0.3516, 0, 0.9524]], "relaxed_in": "r²SCAN", "starting_structure": "a measured one from the Crystallography Open Database"}, "values": {"infrared_active_lines": 18, "strongest_line_cm-1": 71, "its_intensity_km_per_mol": 3834, "total_intensity_km_per_mol": 10431, "highest_polar_longitudinal_frequency_cm-1": 305, "lines": [{"frequency_cm-1": 21, "symmetry": "Au (∥ b)", "relative_intensity": 2, "raman_active": false, "kinetic_energy": "Bi 81%"}, {"frequency_cm-1": 25, "symmetry": "Bu (⊥ b)", "relative_intensity": 0, "raman_active": false, "kinetic_energy": "Bi 58%, S 37%"}, {"frequency_cm-1": 29, "symmetry": "Bg", "relative_intensity": null, "raman_active": true, "kinetic_energy": "Bi 97%"}, {"frequency_cm-1": 42, "symmetry": "Bu (⊥ b)", "relative_intensity": 3, "raman_active": false, "kinetic_energy": "Bi 76%, S 22%"}, {"frequency_cm-1": 58, "symmetry": "Ag", "relative_intensity": null, "raman_active": true, "kinetic_energy": "Bi 95%"}, {"frequency_cm-1": 62, "symmetry": "Bg", "relative_intensity": null, "raman_active": true, "kinetic_energy": "Bi 99%"}, {"frequency_cm-1": 63, "symmetry": "Bu (⊥ b)", "relative_intensity": 24, "raman_active": false, "kinetic_energy": "S 66%, Bi 34%"}, {"frequency_cm-1": 66, "symmetry": "Au (∥ b)", "relative_intensity": 0, "raman_active": false, "kinetic_energy": "Mn 89%", "motion": "stretches Mn–S"}, {"frequency_cm-1": 71, "symmetry": "Au (∥ b)", "relative_intensity": 100, "raman_active": false, "kinetic_energy": "S 79%, Bi 20%", "motion": "stretches Bi–S"}, {"frequency_cm-1": 80, "symmetry": "Ag", "relative_intensity": null, "raman_active": true, "kinetic_energy": "Bi 90%"}, {"frequency_cm-1": 83, "symmetry": "Ag", "relative_intensity": null, "raman_active": true, "kinetic_energy": "Bi 93%"}, {"frequency_cm-1": 96, "symmetry": "Au (∥ b)", "relative_intensity": 21, "raman_active": false, "kinetic_energy": "S 88%", "motion": "stretches Bi–S"}, {"frequency_cm-1": 97, "symmetry": "Bu (⊥ b)", "relative_intensity": 11, "raman_active": false, "kinetic_energy": "Mn 83%", "motion": "stretches Mn–S"}, {"frequency_cm-1": 103, "symmetry": "Bu (⊥ b)", "relative_intensity": 21, "raman_active": false, "kinetic_energy": "S 57%, Mn 32%"}, {"frequency_cm-1": 117, "symmetry": "Ag", "relative_intensity": null, "raman_active": true, "kinetic_energy": "Bi 94%"}, {"frequency_cm-1": 154, "symmetry": "Bu (⊥ b)", "relative_intensity": 33, "raman_active": false, "kinetic_energy": "S 83%", "motion": "stretches Bi–S"}, {"frequency_cm-1": 165, "symmetry": "Bg", "relative_intensity": null, "raman_active": true, "kinetic_energy": "S 100%"}, {"frequency_cm-1": 170, "symmetry": "Ag", "relative_intensity": null, "raman_active": true, "kinetic_energy": "S 95%"}, {"frequency_cm-1": 177, "symmetry": "Bu (⊥ b)", "relative_intensity": 3, "raman_active": false, "kinetic_energy": "S 46%, Mn 29%, Bi 26%"}, {"frequency_cm-1": 190, "symmetry": "Bg", "relative_intensity": null, "raman_active": true, "kinetic_energy": "S 99%", "motion": "stretches Bi–S"}, {"frequency_cm-1": 192, "symmetry": "Ag", "relative_intensity": null, "raman_active": true, "kinetic_energy": "S 95%", "motion": "stretches Bi–S"}, {"frequency_cm-1": 208, "symmetry": "Bg", "relative_intensity": null, "raman_active": true, "kinetic_energy": "S 97%", "motion": "stretches Bi–S"}, {"frequency_cm-1": 212, "symmetry": "Bu (⊥ b)", "relative_intensity": 37, "raman_active": false, "kinetic_energy": "S 85%", "motion": "stretches Bi–S"}, {"frequency_cm-1": 217, "symmetry": "Au (∥ b)", "relative_intensity": 3, "raman_active": false, "kinetic_energy": "S 98%", "motion": "stretches Bi–S"}, {"frequency_cm-1": 237, "symmetry": "Ag", "relative_intensity": null, "raman_active": true, "kinetic_energy": "S 93%", "motion": "stretches Bi–S"}, {"frequency_cm-1": 242, "symmetry": "Au (∥ b)", "relative_intensity": 2, "raman_active": false, "kinetic_energy": "S 100%", "motion": "stretches Bi–S"}, {"frequency_cm-1": 248, "symmetry": "Bu (⊥ b)", "relative_intensity": 3, "raman_active": false, "kinetic_energy": "S 94%", "motion": "stretches Bi–S"}, {"frequency_cm-1": 256, "symmetry": "Ag", "relative_intensity": null, "raman_active": true, "kinetic_energy": "S 98%"}, {"frequency_cm-1": 270, "symmetry": "Ag", "relative_intensity": null, "raman_active": true, "kinetic_energy": "S 95%", "motion": "stretches Bi–S"}, {"frequency_cm-1": 271, "symmetry": "Bu (⊥ b)", "relative_intensity": 5, "raman_active": false, "kinetic_energy": "S 87%", "motion": "stretches Bi–S"}, {"frequency_cm-1": 281, "symmetry": "Ag", "relative_intensity": null, "raman_active": true, "kinetic_energy": "S 96%", "motion": "stretches Bi–S"}, {"frequency_cm-1": 287, "symmetry": "Bu (⊥ b)", "relative_intensity": 1, "raman_active": false, "kinetic_energy": "S 82%, Mn 16%", "motion": "stretches Bi–S and Mn–S"}, {"frequency_cm-1": 296, "symmetry": "Bu (⊥ b)", "relative_intensity": 2, "raman_active": false, "kinetic_energy": "S 87%", "motion": "stretches Bi–S"}]}, "ground_state": {"method": "r²SCAN", "program": "dft", "energy_above_hull_meV_per_atom": 7, "magnetic_order": "antiferromagnetic"}, "notes_on_the_results": {"notes": ["HSE06 gave no electronic permittivity. The response to a field didn't converge with the k-points of our usual mesh, and no finer one was run. So PBEsol stood in for HSE06, with a U of 3.9 eV on Mn. In our tests PBEsol+U's value was 8 to 34% above HSE06's in seven magnets, and 81% in one with a narrow gap, so it doesn't compare well with another crystal's in HSE06.", "The Born charges, as means over directions and each element's atoms, are 5.25 for Bi, 2.89 for Mn and −3.41 for S. A line's dipole needn't follow from the mean Born charges, since their principal values run from 3.83 to 6.97 for Bi, from 1.66 to 4.08 for Mn and from −6.39 to −1.17 for S.", "Spin–orbit coupling more than halves the gap in r²SCAN, so these values, which leave it out, may be far off."]}, "run_times": {"this_property": ["r²SCAN finite-difference Γ-point phonons with their ground state, 2 runs (24 atoms, spin-polarised): 56 min (40 k-points) and 2.7 h (168 k-points) on 16 vCPUs.", "r²SCAN single point with Berry-phase polarisation, 37 runs (24 atoms, 90 k-points, spin-polarised): 3.6 to 8.9 min each on 16 vCPUs (AMD EPYC), summing to 4.0 h.", "HSE06 single point (24 atoms, 18 k-points, spin-polarised): 53 s on 16 vCPUs (AMD EPYC).", "HSE06 DFPT permittivity and Born charges with their ground state (24 atoms, 18 k-points, spin-polarised): 78 min on 32 vCPUs (AMD EPYC).", "PBEsol+U single point, 2 runs (24 atoms, spin-polarised): 8 s (18 k-points) and 23 s (80 k-points) on 16 vCPUs (AMD EPYC).", "PBEsol+U single point with band energies, 3 runs (24 atoms, 80 k-points, spin-polarised): from 21 s (bands at 15 k-points) to 57 s (bands at 95 k-points) on 16 vCPUs (AMD EPYC), summing to 1.9 min.", "PBEsol+U DFPT permittivity and Born charges with their ground state (24 atoms, 40 k-points, 480-point k-mesh for the field's response in a reduced basis, spin-polarised): 36 min on 32 vCPUs (Intel Xeon).", "Together these used 184 vCPU-hours."]}}